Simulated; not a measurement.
{"formula": "Pb2GdSbO6", "space_group": "C2/m", "property": "electric field gradients and quadrupole couplings", "method": {"name": "r²SCAN", "program": "dft", "known_error": "In our tests on 74 crystals, none a known magnet or with a U, 83 quadrupole couplings lay typically 10% from the measured ones, but small ones can be far off, and in four salts with nearly degenerate d orbitals Fe's Mössbauer splittings were mostly 1.6 to 3 times too large."}, "notes": ["The gradients are for atoms at rest. Vzz is the tensor's principal value of largest size. A coupling is the size of eQVzz/h, for the isotope's tabulated quadrupole moment Q (Stone, IAEA, INDC(NDS)-0833, 2021). A site's number counts its element's sites in the structure's order.", "Spin–orbit coupling is left out, which can move the gradients at and beside Pb, Gd and Sb. In our tests it moved some heavy elements' by next to nothing, and Bi's in Bi₂Se₃ by over half.", "The gradient at Gd is less sure than the known error says: in our tests on three metals, Gd's was 0.4 to 1.6 times the measured one.", "We haven't compared a gradient at Pb with measurement, so the known error doesn't cover it.", "The gradients are those of the magnetic state, whose order, uneven filling of the orbitals or slight distortion can give a site a gradient or an asymmetry that the structure's symmetry forbids. Where it makes a site's atoms differ, the largest is given. An NQR line leaves out the hyperfine field of that order, which would split it.", "The remaining notes are on the crystal's structure and ground state.", "The gap in r²SCAN is typically 20 to 30% too narrow, by our tests.", "With spin–orbit coupling a gap in r²SCAN is usually too narrow, so it needn't be nearer the real one than the gap without.", "r²SCAN can choose the wrong magnetic order, or give one to a crystal that really has none."], "caution": "Some of these results are doubtful; see the notes after them.", "structure": {"cell": {"a": 10.056, "b": 5.879, "c": 6.018, "beta": 124.6}, "sites": [["Pb", "4i", 0.244, 0, 0.7166], ["Gd", "2a", 0, 0, 0], ["Sb", "2d", 0, 0.5, 0.5], ["O", "4i", 0.2699, 0, 0.194], ["O", "8j", 0.052, 0.2613, 0.3229]], "relaxed_in": "r²SCAN", "starting_structure": "a calculated one, made by putting other elements into a structure from the Materials Project or the Crystallography Open Database and relaxing it with the learned potential PET-OMat"}, "values": {"sites": {"Pb": {"Vzz_1e21_V_per_m2": -5.41, "asymmetry": 0.93}, "Gd": {"Vzz_1e21_V_per_m2": -9.66, "asymmetry": 0.65, "isotope": "155Gd", "quadrupole_coupling_size_MHz": 297, "highest_NQR_line_MHz": 158}, "Sb": {"Vzz_1e21_V_per_m2": -5.77, "asymmetry": 0.16, "Vzz_axis": "towards a neighbouring O", "isotope": "121Sb", "quadrupole_coupling_size_MHz": 75.8, "highest_NQR_line_MHz": 22.6}, "O1": {"Vzz_1e21_V_per_m2": 7.21, "asymmetry": 0.17, "isotope": "17O", "quadrupole_coupling_size_MHz": 4.46, "highest_NQR_line_MHz": 1.33}, "O2": {"Vzz_1e21_V_per_m2": 5.53, "asymmetry": 0.44, "isotope": "17O", "quadrupole_coupling_size_MHz": 3.42, "highest_NQR_line_MHz": 0.992}}}, "ground_state": {"method": "r²SCAN", "program": "dft", "energy_above_hull_meV_per_atom": 40, "magnetic_order": "ferromagnetic", "kind_of_order_is_decided_in_this_method": false}, "notes_on_the_results": {"notes": ["By Löwdin's projections, Sb's p orbital along the axis of Vzz holds 0.60 electrons, and the two across it 0.60 each on average. These counts move charge from anions to cations, so they compare only between sites with like neighbours, and to about 0.03 electron. In our tests an imbalance of under 0.2 electron followed the gradient poorly.", "Where the asymmetry is near 1, Vzz's sign and axis say little.", "The remaining notes are on the crystal's structure and ground state.", "Another structure of this formula, one built by analogy with a form of Pb₂TmSbO₆, in space group C2/c, lies 12 meV per atom below the crystal.", "The magnetic order is undecided, since the lowest states are too close to rank with confidence."]}, "run_times": {"this_property": ["r²SCAN single point with electric field gradients (10 atoms, 288 k-points, spin-polarised): 36 s on 16 vCPUs (Intel Xeon).", "r²SCAN single point (10 atoms, 288 k-points, spin-polarised): 45 s on 16 vCPUs (Intel Xeon).", "Together these used 22 vCPU-minutes."]}}